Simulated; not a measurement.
{"formula": "CsAuSe2", "space_group": "Cmcm", "property": "Mössbauer parameters", "of": {"nucleus": "197Au"}, "method": {"name": "r²SCAN+rVV10", "program": "dft", "known_error": "Those of linear gold(I) were 11 to 38% too small, and those of square-planar gold(III) up to 1.9 mm/s off, most of all where the measured one is near zero."}, "notes": ["Spin–orbit coupling is left out, which can move the gradients at and beside Au. In our tests it moved some heavy elements' by next to nothing, and Bi's in Bi₂Se₃ by over half."], "caution": "The crystal's structure or ground state is in some doubt; see the notes after the results.", "values": {"sites": {"Au": {"isomer_shift_mm_per_s": null, "quadrupole_splitting_mm_per_s": 2.34, "Vzz_1e21_V_per_m2": 21.3, "asymmetry": 0.46, "Vzz_axis": "along a"}}}, "structure": {"cell": {"a": 6.383, "b": 13.811, "c": 7.354}, "sites": [["Cs", "4c", 0, 0.1548, 0.25], ["Au", "4c", 0, 0.4984, 0.25], ["Se", "8f", 0, 0.3799, 0.5021]], "relaxed_in": "r²SCAN+rVV10", "starting_structure": "a calculated one from the Alexandria database"}, "ground_state": {"method": "r²SCAN+rVV10", "program": "dft", "energy_above_hull_meV_per_atom": 65, "magnetic_order": "none"}, "notes_on_the_results": {"notes": ["The parameters are for atoms at rest. Velocities are for the γ ray of 77.3 keV. The splitting has the sign of eQVzz, for the ground level's tabulated quadrupole moment Q of +547 mb (Stone, IAEA, INDC(NDS)-0833, 2021).", "At Au the isomer shift comes out as +2.44 mm/s.", "By Löwdin's projections in the DFT code, Au's d orbitals hold 9.43 electrons, and dxy + dx²−y² − (dxz + dyz)/2 − dz² is −0.40, with z along the axis of Vzz. These counts move charge from anions to cations, so they compare only between sites with like neighbours, and to about 0.03 electron. A positive imbalance makes Vzz more positive, but uneven p orbitals, which aren't counted, often outweigh it.", "The isomer shift is against a source in Pt, from the density at the nucleus by a straight line that is fitted to the measured shifts of 12 sites. It misses those by nearly a fifth of their range, so the shift isn't given as a value.", "The remaining notes are on the crystal's structure and ground state.", "The crystal lies 65 meV per atom above another structure of this formula, one built by analogy with a form of KAuSe₂, in space group P4/mbm.", "At its size, the gap in r²SCAN+rVV10 is typically 20 to 40% too narrow, by our tests, and can be under half the real one."]}, "run_times": {"this_property": ["r²SCAN+rVV10 single point with electric field gradients (8 atoms, 144 k-points): 26 s on 4 vCPUs (Intel Xeon).", "r²SCAN+rVV10 single point (8 atoms, 144 k-points): 36 s on 4 vCPUs (Intel Xeon).", "Together these used 4.1 vCPU-minutes."]}}